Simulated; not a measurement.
{"formula": "Ag3Ga4", "space_group": "P-1", "property": "optical response and colour of a metal", "method": {"name": "r²SCAN", "program": "dft", "known_error": "In our tests on 21 metals, its reflectance near 633 nm missed the measured one by 4 percentage points in the median, but by 19 to 28 in copper, TiN and AuAl₂, and in an earlier test by 38 in VN."}, "notes": ["The spectrum is that of independent particles, without local fields or spin–orbit coupling. The free electrons' damping isn't calculated, but taken as 0.1 eV. The transitions between bands are smeared by 0.1 eV, and their lifetimes, which would smooth peaks and dips, are left out.", "A reflectance is a flat surface's at normal incidence, and the colour is that of its mirror reflection in daylight. They and ε are means over polarisations. The film is free-standing and has that mean ε, and the sunlight is AM1.5G. The sphere is far smaller than the wavelength, and a value for a range is a mean over photon energy.", "r²SCAN puts the filled d bands of Ag too high, so any transitions from them begin too low, in a true metal by some tenths of an eV.", "The lowest plasmon is taken as the first energy at which ε₁ rises through zero with an ε₂ under 2, or under 5 if that zero is sharp. The strongest peak of energy loss can lie far higher. Over 8 eV ε₁ often grazes zero, so the plasmon can be many eV wide, and another zero could have counted. Its energy hasn't been tested against measurement."], "caution": "The crystal's structure or ground state is in some doubt; see the notes after the results.", "structure": {"cell": {"a": 2.896, "b": 4.763, "c": 9.443, "alpha": 88.43, "beta": 80.53, "gamma": 72.49}, "sites": [["Ag", "1a", 0, 0, 0], ["Ag", "2i", 0.5686, 0.1369, 0.7207], ["Ga", "2i", 0.6523, 0.2916, 0.4069], ["Ga", "2i", 0.216, 0.4363, 0.1373]], "relaxed_in": "r²SCAN", "starting_structure": "a calculated one from the Alexandria database"}, "values": {"unscreened_plasma_energy_of_free_electrons_eV": 6.7, "least_unscreened_plasma_energy_over_polarisations_eV": 5.9, "polarisation_of_plasmon_and_onset": "in the direction in which the crystal conducts best", "lowest_plasmon_eV": 11.83, "interband_onset_eV": null, "reflectance_percent": {"450 nm": 77, "550 nm": 76, "633 nm": 76, "650 nm": 76}, "permittivity_at_633_nm": {"ε1": -23, "ε2": 27}, "interband_ε2": {"0.5 eV": 95, "0.75 eV": 84, "1 eV": 67, "1.25 eV": 52, "1.5 eV": 35, "2 eV": 25, "3 eV": 11, "5 eV": 3.4}, "plasmonic_quality_−ε1/ε2_at_633_nm": 0.86, "colour_CIELAB": {"L*": 90, "a*": 1, "b*": 0, "C*": 1}, "sunlight_absorbed_by_an_opaque_piece_percent": 23, "daylight_through_a_10_nm_film_percent": 15, "width_of_hyperbolic_range_eV": 0.0, "absorption_of_a_small_sphere_in_water_um2_per_um3": {"400 to 700 nm": 8.1, "700 to 1350 nm": 2.5}, "mean_interband_ε2_from_800_to_2500_nm": 65}, "ground_state": {"method": "r²SCAN", "program": "dft", "energy_above_hull_meV_per_atom": 57, "magnetic_order": "none"}, "notes_on_the_results": {"notes": ["The free electrons' plasma energy is 6.70 eV (7.1 at 11° from a, 7.0 at 29° from c and 5.9 at 29° from b). The plasmon is given for light polarised in the direction in which the crystal conducts best. With the transitions between bands, the lowest plasmon lies at 11.83 eV, where that polarisation's ε₁ rises through zero and ε₂, with the free electrons' part, is 1.1.", "For light polarised in the direction in which the crystal conducts best, the ε₂ of the transitions between bands is already over 1 at 0.3 eV, the lowest energy that is looked at, so no onset is given. A clear window, in which it stays under 1 just above the plasmon, is looked for only where the plasmon lies under 5 eV.", "At 633 nm, by axis, ε is −34 + 21i along a, −29 + 27i at 13° from c and −6.6 + 33i at 22° from b. Depending on the polarisation, the reflectance runs from 65 to 84%, a contrast of 20 points by the unrounded values.", "The absorption of a small sphere of it in water has no strong, clear peak between 0.5 and 5 eV, but rises to 155 μm² per μm³ by 5 eV. The sphere's plasmon needs ε₁ near −3.5 and a small ε₂.", "From 1.58 eV to 1.68 eV, ε₁ is negative for one polarisation and positive for another. But to count as hyperbolic it has to be larger in size than ε₂ in both, and no such range is 0.05 eV wide. Within that stretch it comes nearest at 1.64 eV, where ε is −43 + 35i along a and 0.70 + 33i nearly perpendicular to the ac plane.", "The remaining notes are on the crystal's structure and ground state.", "The crystal's relaxation moved far from the starting structure."]}, "run_times": {"this_property": ["r²SCAN single point with independent-particle optics (7 atoms, 540 k-points, 270-point k-mesh for the optics, 93 bands, k·p interpolation between the k-points): 49 s on 16 vCPUs (AMD EPYC)."]}}